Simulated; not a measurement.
{"material": "amorphous SiO₂/largely crystalline HfO₂ with an oxide layer of Nb, at 10.9×10¹⁴ cations/cm²", "family": "thinner and thicker dipole layers between amorphous silica and largely crystalline hafnia", "design": {"dopant": "Nb", "codopant": null, "share": 50, "cations": 12}, "added_cations_1e14_per_cm2": {"Nb": 10.88}, "method": "Learned potentials made this structure. NEP89 quenched the two films, and PET-MAD relaxed them, and then, with every mass set to 25 u, melted the middle of the stack at 5000 K, held it at 3200 K for 4.5 ps, cooled it to 1400 K in 9 ps and then to 100 K, and relaxed it. r²SCAN at 500 eV (PAW, Γ point, dipole correction) then relaxed it for up to 12 steps, towards 0.12 eV/Å. Atoms tagged 0 stayed where the potentials put them, and those tagged 2 moved as one body. The undoped stacks' and crystalline oxides' values were calculated beforehand in the DFT code, with the same PAW files. A threshold shift is the vacuum step of a blank, which is the same stack with a layer of HfO₂, less this stack's. The blank's layer has as many cations as this one. What HSE06 adds to the blank is taken from a blank with eight. No cell was tested for whether bonds still join the silica to the hafnia.", "check_against_measurements": "At this dose the method failed its check. With La, Al and Y, mean shifts from the blank were 0.37 V off, where predicting no shift gives 0.29, though the three came out in the measured order. From the stack with no layer, which wasn't the check's zero, they were 0.20 V off. The measured values were interpolated or scaled from other doses, and the other elements and quantities are unchecked at this one. No measured shift was compared for Nb.", "limits": "There is no silicon channel, gate metal or fixed charge, and the layer was put at the interface by hand. The potentials have no explicit long-range electrostatics. PET-MAD's energies favour large dipoles more than r²SCAN's do, so it probably exaggerates differences between layers. The slab's free faces can set its gap. The melt's height is fixed by an assumed volume for each oxide, which the added thickness mostly repeats.", "note": "This is one small glass. Its step scatters from glass to glass by 0.6 to 1.2 V, depending on the layer, so only the mean of many is a prediction. A state's shares are as the DFT code divides it among the atoms, and another division would give other shares.", "zero_of_the_shifts": "The blank only adds HfO₂ to HfO₂, which should shift nothing, yet its vacuum step lies 0.41 ± 0.05 V from that of the stack with no layer, for an unknown cause. So the zero of these shifts is unsure by about that much, and those from the blank were mostly more negative than the measured ones.", "threshold_shift_of_all_cells_V": {"mean": -0.447, "standard_error": 0.063, "cells": 127, "mean_from_the_stack_with_no_layer": -0.03}, "r2SCAN": {"vacuum_step_hafnia_less_silica_eV": 0.906, "slab_gap_eV": 2.491, "highest_filled_state_shares": {"Si": 0.0, "O": 0.95, "Hf": 0.05, "Nb": 0.0}, "lowest_empty_state_shares": {"Si": 0.0, "O": 0.3, "Hf": 0.03, "Nb": 0.66}, "threshold_shift_V": -1.645, "largest_force_left_eV_per_angstrom": 0.112, "dopants": {"Nb": {"effective_coordination_number": 4.86, "oxygen_bond_angstrom": 1.93, "share_of_its_oxygens_on_Si": 0.29, "share_of_its_oxygens_on_Hf": 0.51}}, "Si_O_Si_bridges": 41, "oxygens_on_one_Si": 16, "O_O_bonds": 0}, "structure_from_the_learned_potentials": {"cell_angstrom": [10.5, 10.5, 32.0], "elements": "Si O O Si Si Si Si O O Si Si O Si O O O O O O Si O O Si O O O O Si O Si O Si O O O O O O Si O O O Si O Si O Si Si O Si O Si Si O O Si O O O O O O O Si O Si O O O O O O O O O O Hf O O O O O O Hf Hf O Hf Hf Hf Hf O Hf O O Hf Hf Hf O O O O O O Hf Hf O O O O O O O Hf O O Hf O O O O O Hf O Hf O O O O O O O Hf O Hf O Hf Hf O O O Hf O Hf Hf O O O Nb O O O O O O Nb O O Nb Nb O O O O O O Nb O O O Nb O Nb O O Nb Nb O Nb O O O O O O Nb Nb", "tags": "111001111100101010001101100110101000101010111000011100101001101101110101111211211211111112111211211121221121112122111221211122121221121121112211111111111111111111111111111111111111111111", "positions_angstrom": [[9.197, 7.929, 12.436], [3.578, 4.16, 10.468], [3.276, 8.976, 12.092], [3.596, 3.694, 6.464], [5.059, 10.08, 8.284], [7.224, 4.183, 12.026], [9.824, 0.511, 17.698], [9.928, 9.297, 11.912], [0.191, 5.826, 15.513], [2.631, 8.415, 13.464], [6.963, 6.134, 8.052], [6.933, 4.547, 8.342], [0.334, 9.558, 10.61], [4.485, 0.013, 5.074], [6.307, 0.149, 15.589], [4.47, 0.942, 7.588], [1.525, 0.11, 10.818], [0.477, 1.61, 7.731], [4.698, 9.013, 7.137], [1.615, 8.083, 6.923], [10.322, 0.194, 16.179], [10.203, 5.939, 9.172], [4.222, 6.594, 6.417], [6.424, 3.355, 15.483], [7.854, 3.495, 10.692], [10.227, 4.294, 7.074], [6.672, 10.283, 8.451], [4.697, 9.19, 11.343], [1.463, 2.826, 11.36], [5.058, 1.201, 6.071], [7.219, 0.19, 21.393], [3.952, 9.093, 5.673], [9.914, 10.299, 9.504], [4.401, 7.62, 5.137], [2.312, 8.982, 5.714], [0.42, 6.954, 6.851], [0.497, 3.791, 13.873], [8.428, 6.353, 7.349], [4.198, 3.047, 9.442], [5.656, 6.439, 7.16], [0.919, 8.079, 10.2], [4.059, 3.789, 8.012], [2.347, 1.432, 11.123], [3.311, 1.731, 9.861], [7.17, 3.227, 9.247], [4.502, 2.638, 5.62], [7.608, 0.792, 7.552], [0.862, 3.185, 7.548], [8.03, 2.126, 8.423], [6.715, 7.097, 11.0], [3.261, 0.137, 17.669], [0.356, 6.579, 10.482], [9.959, 5.845, 7.59], [2.048, 3.235, 6.448], [7.657, 8.042, 11.937], [10.395, 0.1, 7.985], [7.036, 7.025, 9.412], [1.39, 3.783, 8.975], [3.802, 5.15, 5.816], [4.528, 9.768, 9.805], [1.876, 6.961, 13.294], [8.996, 0.065, 7.123], [9.222, 7.806, 20.136], [1.951, 4.113, 10.447], [0.916, 9.347, 7.724], [8.854, 8.379, 18.523], [5.722, 2.623, 9.654], [5.244, 7.69, 11.166], [6.688, 1.162, 6.236], [1.462, 5.522, 11.005], [2.917, 7.122, 7.332], [6.722, 5.634, 11.614], [3.904, 10.275, 22.967], [2.105, 9.982, 20.349], [2.428, 4.945, 19.685], [6.798, 0.379, 26.926], [8.247, 3.494, 21.21], [1.486, 9.507, 13.902], [8.728, 6.155, 25.286], [9.787, 4.221, 20.011], [1.588, 7.703, 19.144], [9.992, 4.115, 24.544], [3.744, 7.53, 20.594], [7.991, 8.808, 21.504], [0.937, 3.355, 19.156], [7.32, 2.382, 19.497], [3.181, 0.997, 21.409], [6.232, 5.401, 22.136], [0.298, 2.536, 23.43], [5.326, 5.955, 25.795], [9.851, 9.736, 21.948], [5.675, 2.28, 23.937], [9.073, 7.726, 23.099], [3.639, 9.547, 25.754], [4.75, 8.634, 22.135], [10.369, 6.023, 23.843], [7.665, 7.733, 24.58], [3.907, 2.369, 22.857], [4.65, 10.018, 20.479], [5.072, 5.866, 17.603], [6.71, 4.957, 26.77], [1.302, 4.2, 22.396], [0.43, 7.656, 25.05], [5.558, 9.998, 25.735], [2.517, 6.037, 21.342], [6.593, 8.66, 23.033], [7.472, 2.822, 24.836], [6.228, 6.222, 23.962], [2.419, 2.469, 20.225], [0.962, 7.218, 21.925], [2.05, 2.618, 24.67], [9.476, 2.275, 22.005], [2.802, 0.69, 24.498], [6.124, 8.026, 25.906], [4.307, 2.025, 15.081], [7.174, 2.557, 17.238], [3.539, 7.697, 23.353], [6.444, 0.411, 24.118], [4.684, 4.242, 24.772], [7.606, 6.999, 18.319], [3.572, 6.687, 26.298], [2.968, 4.137, 23.784], [8.239, 0.856, 17.51], [0.55, 8.724, 20.616], [8.607, 9.413, 25.197], [9.951, 0.947, 24.641], [5.841, 0.489, 18.082], [8.963, 2.542, 26.875], [6.321, 7.32, 21.039], [1.899, 5.781, 24.263], [4.519, 1.433, 25.322], [3.361, 8.913, 19.012], [5.354, 8.358, 18.496], [8.24, 1.071, 25.756], [4.026, 5.212, 22.328], [10.226, 9.47, 24.016], [8.364, 4.198, 25.971], [6.411, 3.369, 22.209], [1.584, 1.023, 22.711], [8.285, 5.141, 22.382], [2.522, 7.814, 25.053], [1.517, 9.745, 24.802], [1.288, 6.687, 17.32], [4.013, 3.575, 19.345], [4.849, 2.0, 20.37], [3.742, 8.148, 14.596], [5.959, 8.079, 16.022], [6.658, 9.435, 17.212], [7.493, 5.23, 19.923], [5.138, 5.044, 20.126], [4.981, 5.561, 14.771], [3.172, 7.734, 17.27], [8.427, 9.779, 14.156], [5.68, 10.048, 12.355], [5.038, 3.723, 14.367], [2.593, 3.118, 17.77], [7.563, 9.373, 19.212], [1.505, 5.449, 14.409], [1.838, 2.242, 13.883], [5.046, 2.828, 17.685], [7.698, 1.66, 13.293], [2.968, 1.307, 12.626], [9.739, 6.631, 11.629], [1.894, 1.748, 15.642], [8.138, 4.284, 17.515], [4.444, 6.98, 15.996], [9.844, 7.101, 17.923], [2.939, 3.919, 13.938], [0.389, 4.906, 17.946], [5.949, 6.53, 19.144], [5.856, 3.518, 12.678], [3.494, 1.748, 16.824], [9.632, 7.726, 13.967], [0.074, 1.757, 18.385], [9.225, 2.719, 14.002], [8.992, 5.433, 18.629], [10.046, 9.664, 18.671], [10.409, 9.256, 14.939], [0.107, 1.415, 13.557], [8.41, 8.863, 16.907], [8.856, 2.615, 15.714], [0.765, 8.242, 16.126], [8.381, 4.223, 13.148], [2.64, 5.758, 15.908], [6.891, 0.077, 13.808], [6.291, 0.811, 19.928]]}, "structure_after_r2SCAN": {"cell_angstrom": [10.5, 10.5, 32.0], "elements": "Si O O Si Si Si Si O O Si Si O Si O O O O O O Si O O Si O O O O Si O Si O Si O O O O O O Si O O O Si O Si O Si Si O Si O Si Si O O Si O O O O O O O Si O Si O O O O O O O O O O Hf O O O O O O Hf Hf O Hf Hf Hf Hf O Hf O O Hf Hf Hf O O O O O O Hf Hf O O O O O O O Hf O O Hf O O O O O Hf O Hf O O O O O O O Hf O Hf O Hf Hf O O O Hf O Hf Hf O O O Nb O O O O O O Nb O O Nb Nb O O O O O O Nb O O O Nb O Nb O O Nb Nb O Nb O O O O O O Nb Nb", "tags": "111001111100101010001101100110101000101010111000011100101001101101110101111211211211111112111211211121221121112122111221211122121221121121112211111111111111111111111111111111111111111111", "positions_angstrom": [[9.182, 7.984, 12.436], [3.585, 4.194, 10.45], [3.271, 9.054, 12.079], [3.596, 3.694, 6.464], [5.059, 10.08, 8.284], [7.211, 4.221, 12.013], [9.73, 0.778, 17.638], [9.896, 9.352, 11.894], [0.051, 6.015, 15.456], [2.586, 8.528, 13.449], [6.963, 6.134, 8.052], [6.933, 4.547, 8.342], [0.331, 9.609, 10.62], [4.485, 0.013, 5.074], [6.202, 0.24, 15.471], [4.47, 0.942, 7.588], [1.494, 0.178, 10.853], [0.477, 1.61, 7.731], [4.698, 9.013, 7.137], [1.615, 8.083, 6.923], [10.24, 0.367, 16.144], [10.199, 5.976, 9.175], [4.222, 6.594, 6.417], [6.294, 3.316, 15.381], [7.842, 3.492, 10.692], [10.227, 4.294, 7.074], [6.672, 10.283, 8.451], [4.691, 9.236, 11.329], [1.445, 2.901, 11.364], [5.058, 1.201, 6.071], [7.078, 0.628, 21.298], [3.952, 9.093, 5.673], [9.913, 10.324, 9.499], [4.401, 7.62, 5.137], [2.312, 8.982, 5.714], [0.42, 6.954, 6.851], [0.501, 3.913, 13.912], [8.428, 6.353, 7.349], [4.189, 3.052, 9.451], [5.656, 6.439, 7.16], [0.916, 8.134, 10.196], [4.059, 3.789, 8.012], [2.317, 1.499, 11.173], [3.296, 1.756, 9.9], [7.163, 3.225, 9.249], [4.502, 2.638, 5.62], [7.608, 0.792, 7.552], [0.862, 3.185, 7.548], [8.03, 2.126, 8.423], [6.693, 7.132, 10.975], [3.125, 0.398, 17.706], [0.363, 6.63, 10.482], [9.959, 5.845, 7.59], [2.048, 3.235, 6.448], [7.651, 8.056, 11.908], [10.395, 0.1, 7.985], [7.008, 7.064, 9.383], [1.39, 3.783, 8.975], [3.802, 5.15, 5.816], [4.503, 9.778, 9.781], [1.806, 7.1, 13.264], [8.996, 0.065, 7.123], [9.073, 8.181, 20.144], [1.956, 4.157, 10.438], [0.916, 9.347, 7.724], [8.72, 8.665, 18.515], [5.714, 2.615, 9.636], [5.226, 7.729, 11.165], [6.688, 1.162, 6.236], [1.491, 5.586, 10.966], [2.917, 7.122, 7.332], [6.706, 5.654, 11.538], [3.695, 10.715, 22.916], [1.971, 10.378, 20.344], [2.252, 5.384, 19.468], [6.611, 0.874, 26.91], [8.002, 3.907, 21.144], [1.471, 9.653, 13.86], [8.54, 6.65, 25.27], [9.573, 4.502, 19.865], [1.435, 8.054, 19.156], [9.805, 4.61, 24.528], [3.558, 7.928, 20.647], [7.844, 9.228, 21.464], [0.771, 3.65, 19.07], [7.108, 2.732, 19.406], [2.993, 1.447, 21.389], [5.974, 5.806, 22.209], [0.082, 2.996, 23.45], [5.138, 6.45, 25.779], [9.684, 10.165, 21.908], [5.487, 2.764, 23.932], [8.9, 8.18, 23.088], [3.451, 10.041, 25.738], [4.568, 9.049, 22.136], [10.192, 6.535, 23.857], [7.477, 8.228, 24.564], [3.705, 2.813, 22.854], [4.535, 10.39, 20.431], [4.915, 6.077, 17.684], [6.523, 5.451, 26.753], [1.156, 4.748, 22.301], [0.243, 8.151, 25.034], [5.371, 10.492, 25.719], [2.222, 6.344, 21.246], [6.441, 9.123, 22.962], [7.284, 3.316, 24.82], [6.077, 6.693, 23.967], [2.253, 2.979, 20.258], [0.82, 7.676, 21.916], [1.862, 3.113, 24.654], [9.293, 2.784, 21.999], [2.615, 1.185, 24.482], [5.936, 8.52, 25.89], [4.041, 2.201, 14.991], [7.061, 2.802, 17.202], [3.501, 8.157, 23.469], [6.256, 0.906, 24.102], [4.496, 4.737, 24.756], [7.49, 7.331, 18.3], [3.384, 7.181, 26.282], [2.78, 4.639, 23.78], [8.16, 1.154, 17.474], [0.4, 9.152, 20.594], [8.419, 9.907, 25.181], [9.763, 1.442, 24.625], [5.732, 0.838, 17.921], [8.775, 3.037, 26.859], [6.16, 7.627, 21.042], [1.711, 6.276, 24.247], [4.331, 1.927, 25.306], [3.224, 9.207, 19.03], [5.228, 8.66, 18.51], [8.053, 1.566, 25.74], [3.78, 5.687, 22.29], [10.045, 9.956, 24.004], [8.177, 4.693, 25.955], [6.199, 3.773, 22.186], [1.382, 1.518, 22.683], [8.022, 5.571, 22.256], [2.334, 8.309, 25.037], [1.329, 10.24, 24.786], [1.191, 6.926, 17.392], [3.868, 3.982, 19.254], [4.649, 2.367, 20.264], [3.672, 8.262, 14.602], [5.828, 8.228, 16.075], [6.51, 9.66, 17.193], [7.32, 5.503, 19.746], [4.978, 5.385, 20.17], [4.945, 5.657, 14.856], [3.081, 7.948, 17.312], [8.397, 9.921, 14.122], [5.689, 10.128, 12.273], [4.944, 3.875, 14.296], [2.456, 3.359, 17.754], [7.404, 9.71, 19.179], [1.4, 5.624, 14.433], [1.903, 2.392, 13.976], [4.889, 3.16, 17.604], [7.708, 1.796, 13.254], [2.957, 1.401, 12.658], [9.765, 6.689, 11.647], [1.741, 1.984, 15.753], [7.924, 4.618, 17.299], [4.328, 7.121, 16.043], [9.742, 7.385, 17.928], [2.909, 4.124, 13.89], [0.206, 5.14, 17.818], [5.836, 6.824, 19.19], [5.811, 3.604, 12.637], [3.408, 1.99, 16.85], [9.585, 7.869, 13.971], [-0.001, 2.004, 18.333], [9.244, 2.836, 13.991], [8.814, 5.694, 18.452], [9.913, 9.956, 18.642], [10.374, 9.446, 14.888], [0.16, 1.54, 13.596], [8.269, 9.15, 16.893], [8.837, 2.836, 15.688], [0.699, 8.421, 16.093], [8.38, 4.33, 13.109], [2.522, 5.95, 15.942], [6.866, 0.216, 13.736], [6.091, 1.133, 19.841]]}, "run_times": ["melt and quench of 2 cells with the learned potential PET-MAD, 64 runs (186 atoms): 3,165 to 6,610 s each on 4 vCPUs (AMD EPYC, Intel Xeon).", "r²SCAN relaxation, 128 runs (186 atoms): 113 to 1,153 s each on 16 vCPUs (AMD EPYC, Intel Xeon).", "HSE06 single point, 4 runs (186 atoms): 591 to 1,228 s each on 16 vCPUs (AMD EPYC, Intel Xeon)."]}